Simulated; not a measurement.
{"formula": "Sb4O5Br2", "space_group": "P2_1/c", "property": "Seebeck coefficient against doping and temperature", "of": {"carriers": "holes"}, "method": {"name": "Boltzmann equation at a constant relaxation time, on r²SCAN's bands with spin–orbit coupling", "program": "The DFT code and BoltzTraP2 26.3.1", "known_error": "In our only tests with gaps over 1 eV in r²SCAN, on three oxides and TiCoSb, whose gaps reach 2.2 eV, it fell short of all 14 measured coefficients, typically by a third. Our checks add no k-points between the lines that a note describes, so a value can occasionally be off by several times what they show, above all where many bands cross near an edge, as in a supercell."}, "notes": ["Each mass is that of one parabolic band with as many holes and the same conductivity or Seebeck coefficient.", "The values without an axis are for grains of all orientations side by side. In so low a symmetry the axes are the conductivity's principal ones, which are found anew at each doping and temperature.", "While one sign of carrier conducts, the coefficient depends on how the relaxation time changes with energy, and not on its length. The second set of values has scattering in proportion to the density of states, which in doped crystals missed measurements by more, nearly always falling short, and sometimes had the wrong sign.", "The highest power factor is sought among the dopings of 10¹⁷ to 10²¹ per cm³ that give the coefficient the carriers' own sign, and leave the Fermi level within 0.5 eV of the gap.", "Doping only moves the Fermi level in the static crystal's bands, which is crude at 10²¹ per cm³. Phonon drag and polarons are left out, and whether the crystal can be so doped or so heated isn't calculated.", "The remaining notes are on the crystal's structure and ground state.", "The gap in r²SCAN is typically 20 to 30% too narrow, by our tests.", "With spin–orbit coupling a gap in r²SCAN is usually too narrow, so it needn't be nearer the real one than the gap without."], "structure": {"cell": {"a": 6.728, "b": 5.199, "c": 13.48, "beta": 98.48}, "sites": [["Sb", "4e", 0.171, 0.2236, 0.5551], ["Sb", "4e", 0.1942, 0.6103, 0.7993], ["O", "2a", 0, 0, 0], ["O", "4e", 0.0677, 0.0064, 0.4187], ["O", "4e", 0.067, 0.1643, 0.2093], ["Br", "4e", 0.484, 0.2089, 0.8824]], "relaxed_in": "r²SCAN", "starting_structure": "a measured one from the Crystallography Open Database"}, "values": {"net_doping_per_cm3": [1e+18, 1e+19, 1e+20, 1e+21], "seebeck_coefficient_microvolt_per_K": {"300 K": [459, 269, 140, 65], "600 K": [627, 432, 254, 114], "900 K": [710, 513, 320, 150]}, "seebeck_coefficient_with_scattering_by_density_of_states_microvolt_per_K": {"300 K": [388, 195, 32, 10], "600 K": [499, 302, 119, 20], "900 K": [580, 383, 192, 51]}, "seebeck_coefficient_by_axis_microvolt_per_K": {"best conducting": {"300 K": [456, 266, 137, 75], "600 K": [624, 429, 262, 118], "900 K": [713, 515, 322, 146]}, "second": {"300 K": [461, 271, 144, 64], "600 K": [635, 439, 252, 115], "900 K": [712, 514, 323, 156]}, "third": {"300 K": [460, 270, 139, null], "600 K": [620, 424, 246, null], "900 K": [null, null, null, null]}}, "conductivity_over_relaxation_time_1e18_per_ohm_m_s": {"300 K": [0.039, 0.39, 3.3, 21], "600 K": [0.028, 0.28, 2.6, 18], "900 K": [0.021, 0.21, 2.0, 16]}, "conductivity_over_relaxation_time_by_axis_1e18_per_ohm_m_s": {"best conducting": {"300 K": [0.046, 0.45, 3.8, 25], "600 K": [0.032, 0.32, 2.9, 22], "900 K": [0.024, 0.24, 2.3, 19]}, "second": {"300 K": [0.042, 0.42, 3.7, 24], "600 K": [0.032, 0.31, 2.9, 21], "900 K": [0.023, 0.23, 2.2, 18]}, "third": {"300 K": [0.029, 0.29, 2.5, null], "600 K": [0.02, 0.2, 1.9, null], "900 K": [null, null, null, null]}}, "fermi_level_below_the_valence_band_top_eV": {"300 K": [-0.07, 0.0, 0.09, 0.22], "600 K": [-0.22, -0.1, 0.03, 0.19], "900 K": [-0.42, -0.24, -0.06, 0.16]}, "conductivity_mass_in_electron_masses": {"300 K": [0.72, 0.73, 0.84, 1.3], "600 K": [1.0, 1.0, 1.1, 1.5], "900 K": [1.4, 1.4, 1.4, 1.8]}, "seebeck_mass_in_electron_masses": {"300 K": [0.77, 0.79, 1.2, 2.2], "600 K": [1.4, 1.4, 1.6, 2.1], "900 K": [1.8, 1.8, 1.9, 2.0]}, "highest_power_factor_over_relaxation_time_1e10_W_per_m_K2_s": {"300 K": 12, "600 K": 26, "900 K": 36}, "doping_at_that_power_factor_per_cm3": {"300 K": 4e+20, "600 K": 6e+20, "900 K": 8e+20}, "seebeck_coefficient_at_that_power_factor_microvolt_per_K": {"300 K": 101, "600 K": 144, "900 K": 166}, "gap_of_these_bands_eV": 2.58}, "ground_state": {"method": "r²SCAN", "program": "dft", "energy_above_hull_meV_per_atom": 0, "magnetic_order": "none"}, "notes_on_the_results": {"notes": ["The bands have a gap of 2.58 eV, against a gap of 2.71 eV without spin–orbit coupling.", "The sums count the calculated bands' states within 1.2 eV of the band edges, with BoltzTraP2's limit on the Fermi function's argument (fd._FD_XMAX) set to 60. For the second set, our script finds the mean squared velocity at each energy in bins of 0.005 meV, on up to eight randomly shifted k-meshes.", "BoltzTraP2 interpolated the bands from 1,694 k-points that symmetry leaves distinct, and misses further points near the edges by about 4 meV. The crystal's lattice planes lie up to 13.3 Å apart, so each k-point near a band edge was put on a line of 16 across the zone, at right angles to those planes. As a check, the sums were repeated with lines of half as many, and with a Fourier series that is smoother from one line to the next, each time with other random shifts. That changes the given tables of Seebeck coefficients and conductivities by 5% or less, with a coefficient's size taken as at least 86 μV/K and at most 500. Any that it changes by over 5%, or doesn't give, is null, as is an axis's coefficient wherever its conductivity is. So is any mass or power factor that rests on one, or itself changes by over 10%, or whose best doping isn't settled."]}, "run_times": {"this_property": ["r²SCAN+SOC single point with band energies, 3 runs (22 atoms, 24 k-points): from 33 s (bands at 32 k-points) to 1.8 min (bands at 149 k-points) on 16 vCPUs (Intel Xeon), summing to 3.4 min.", "r²SCAN+SOC single point with band energies, 9 runs (22 atoms, 24 k-points): from 1.8 min (bands at 169 k-points) to 6.8 min (bands at 170 k-points) on 16 vCPUs (Intel Xeon), summing to 37 min.", "BoltzTraP2, band interpolation and Boltzmann transport, 3 runs (22 atoms, 14 bands): from 15 s (854 irreducible k-points) to 38 s (1,694 irreducible k-points) on 4 vCPUs, summing to 86 s.", "Together these used 11 vCPU-hours."]}}